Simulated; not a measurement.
{"formula": "Pd3AuB", "space_group": "Amm2", "property": "orbital make-up of the electronic states", "method": {"name": "r²SCAN, with Löwdin's projections of the states", "program": "our DFT code", "known_error": "In our tests on 61 crystals, our DFT code and VASP agreed within 0.05 eV on a centre and 1 point on a share nine times in ten, but another choice of orbitals often changes a share by 10 to 60% of itself, and typically moves a centre by 0.1 eV, or by 0.3 for an early metal's d and 0.7 for a metal's p."}, "notes": ["Our DFT code projects the states on free atoms' orbitals, made orthogonal by Löwdin's method, and our own script averages over energy, so counts and shares are approximate.", "A shell's centre is the mean energy of the middle 80% of its filled states, over all its element's atoms, and its marks are the means around their 10% and 90% points. Its count includes its share of the bonds, so a formally empty shell has one too.", "Energies are from the Fermi level, and states are counted down to −12 eV, or −17 for B 2p. A shell may have gaps between its marks, so its centre is a mean and needn't be a level. Weight in a distant band can pull a mark far out, and the centre too.", "Densities of states are of both spins, and are converged to about 5%, except beside narrow peaks and in dips. Those at the Fermi level are averaged over about 0.1 eV, so beside a steep edge they take in its tail.", "The rest of the states lies in shells that aren't named, such as most elements' outer s, or in no orbital, as between the atoms. Most metals' empty p shells aren't projected on, so their neighbours' counts and shares take in part of that weight.", "These states are calculated without spin–orbit coupling, which would split Au 5d."], "values": {"filled_shells": {"Pd 4d": {"electrons_per_atom": 9.2, "centre_eV": -3.11, "lower_mark_eV": -5.7, "upper_mark_eV": -1.3}, "Au 5d": {"electrons_per_atom": 9.7, "centre_eV": -4.44, "lower_mark_eV": -6.1, "upper_mark_eV": -2.0}, "B 2p": {"electrons_per_atom": 2.3, "centre_eV": -5.32, "lower_mark_eV": -6.8, "upper_mark_eV": -1.6}}, "states_at_the_fermi_level_per_eV_per_atom": 0.33, "mean_states_per_eV_per_atom_in_ranges_from_the_fermi_level": {"−1.5 to 0 eV": 0.72, "−0.3 to 0 eV": 0.34, "0 to 0.3 eV": 0.35, "0 to 1.5 eV": 0.29}, "shares_at_the_fermi_level_percent": {"Pd 4d": 45, "B 2p": 18, "Au 5d": 7, "the rest": 31}, "states_at_the_fermi_level_per_eV_per_atom_of_its_element": {"Pd 4d": 0.25, "Au 5d": 0.12, "B 2p": 0.29}}, "structure": {"cell": {"a": 3.104, "b": 5.723, "c": 7.983}, "sites": [["Pd", "2a", 0, 0, 0], ["Pd", "4e", 0.5, 0.2527, 0.2362], ["Au", "2a", 0, 0, 0.471], ["B", "2a", 0, 0, 0.748]], "relaxed_in": "r²SCAN", "starting_structure": "a calculated one from the Alexandria database"}, "ground_state": {"method": "r²SCAN", "program": "our DFT code", "energy_above_hull_meV_per_atom": 59, "magnetic_order": "none"}, "notes_on_the_results": {"notes": ["Within 1.5 eV of the Fermi level the density of states, per eV and atom and averaged over about 0.1 eV, is highest (1.52) at −1.25 eV. Within 1.5 eV of the Fermi level it is lowest (0.25) at +0.90 eV."]}, "run_times": {"this_property": ["Our DFT code, r²SCAN single point with density of states (5 atoms, 704 k-points, 4,116-point k-mesh for the density of states): 35 s on 16 vCPUs (Intel Xeon)."]}}